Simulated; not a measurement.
{"formula": "MnHfTe4", "space_group": "P2/m", "property": "magnetic ground state among collinear orders", "method": {"name": "r²SCAN+rVV10", "program": "dft", "known_error": "On metals of V to Ni other than oxides and halides in our tests, it told rightly whether a magnet has a net moment or is an antiferromagnet in 82 of 96, made strong magnets' net moments 14% too large on average, and gave moments to 13 of 22 that have no magnetic order. Its competing phases and elements may have used any of our builds. Put on one zero, their energies agreed within 0.13 meV per atom in nine of ten, but about one magnetic run in fifty ended in another state."}, "notes": ["The moments are spins alone, and a site's is that within a sphere whose radius is about 0.4 of its atom's shortest bond.", "A label such as Te1 counts that element's sites, in the structure's order.", "The values with spin–orbit coupling rest on a further run, with no atom moved and the spins started along c. All the others leave it out.", "The polarisation is averaged over about 0.1 eV.", "Moments that are too large can reverse the polarisation's sign, as they do in iron.", "In our tests, without rVV10, r²SCAN made most magnetic metals' net moments too large, a few by over half. A weak moment can be several times too large, and even a large one may not be real."], "caution": "Some of these results are doubtful; see the notes after them.", "structure": {"cell": {"a": 6.734, "b": 3.945, "c": 6.532, "beta": 91.16}, "sites": [["Mn", "1a", 0, 0, 0], ["Hf", "1e", 0.5, 0.5, 0], ["Te", "2m", 0.3232, 0, 0.7347], ["Te", "2n", 0.1565, 0.5, 0.2463]], "relaxed_in": "r²SCAN+rVV10", "starting_structure": "a calculated one from the Alexandria database"}, "values": {"magnetic_order": "ferromagnetic", "kind_of_order_is_decided_in_this_method": true, "net_moment_μB_per_formula_unit": 3.22, "magnetisation_T": 0.22, "site_moments_μB": {"Mn": 3.75, "Hf": 0.04, "Te1": -0.09, "Te2": -0.13}, "spin_polarisation_at_fermi_level_percent": 65, "with_spin_orbit": {"sizes_of_spin_moments_μB": {"Mn": 3.76}, "net_spin_moment_μB_per_formula_unit": 3.28}, "without_it_on_the_same_k_points": {"sizes_of_spin_moments_μB": {"Mn": 3.74}, "net_spin_moment_μB_per_formula_unit": 3.19}, "list_of_orders": [{"order": "parallel spins", "energy_meV_per_magnetic_atom": 0}, {"order": "spins opposed in none of the Mn–Mn pairs at 3.94 Å, half at 6.51 Å and none at 6.76 Å", "energy_meV_per_magnetic_atom": 11.4}, {"order": "spins opposed in none of the Mn–Mn pairs at 3.94 Å, all at 6.51 Å and none at 6.76 Å", "energy_meV_per_magnetic_atom": 29}, {"order": "spins opposed in all of the Mn–Mn pairs at 3.94 Å, all at 6.51 Å and all at 6.76 Å", "energy_meV_per_magnetic_atom": 30}]}, "ground_state": {"method": "r²SCAN+rVV10", "program": "dft", "energy_above_hull_meV_per_atom": 50}, "notes_on_the_results": {"notes": ["By their coarse meshes of k-points, the list's energies can be several meV off.", "This is the lowest state found from 13 collinear starts. The list's distances and energies, per Mn, are from rougher runs with fewer k-points, on the structure relaxed from parallel spins. With the two compared states relaxed and with the full k-points, the best other state of short period (spins opposed in none of the pairs at 3.94 Å, all at 6.51 Å and none at 6.76 Å) lies 30 meV per Mn higher. An order that turns over less often, as with two layers up and two down, or unevenly, as with one spin in four, lies closer to parallel spins, at +13.0 meV per Mn with the full k-points, but isn't counted as the best other state. The list leaves out further states, from +47 up."]}}